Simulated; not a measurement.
{"formula": "Zn4InGaO7", "space_group": "P6_3/mmc", "property": "core-level shift in X-ray photoemission", "of": {"line": "In 3d", "reference": "indium, in space group 139"}, "method": {"name": "r²SCAN without spin–orbit coupling, with a core electron taken out of one atom in a supercell of 234 atoms, and the valence electrons relaxed (ΔSCF). Our own script subtracts the reference crystal's result", "program": "VASP 6.6.1, with our DFT code and pydefect 0.10.1 for a charged supercell's images", "known_error": "In our tests on 16 lines of oxides with a gap, 11 shifts were 0.4 to 1.5 eV above the measured ones, by 1.1 on average, and the others, which were Ti's and those of the narrow-gap Bi₂O₂Se, were up to 0.8 below them."}, "notes": ["The hole leaves the supercell charged. The screening part includes a correction of +0.03 eV for its periodic images, with the electrons' permittivity of 4.1 to 4.2 that our DFT code gives in r²SCAN.", "Counted from the valence band's top, as the known error's measurements of such crystals are too, a shift tells as much of that top as of the atom's charge. Counted from the Fermi level, as most spectra are, the line would lie higher by up to that top's real distance from the conduction band. The top is r²SCAN's, whose error differs between kinds of state, so a small shift between two crystals with unlike tops may be the functional's.", "A positive shift is a higher binding energy than the reference's. The initial-state part is from the level's depth in the ground state, and the screening part is positive where the hole is screened less well than in the reference. Satellites, vibrations and surfaces are left out.", "The level's depth is from the crystal's own cell, and the screening part from two runs of the supercell with the same settings, with the hole and without. There the hole's atom is a species of its own, and the others may have softer PAW files.", "The reference was calculated at its measured structure.", "The remaining notes are on the crystal's structure and ground state.", "The gap of an oxide of Zn, Cd, In or tetravalent Sn in r²SCAN is often half the real one."], "values": {"binding_energy_from_the_valence_band_top_eV": 442.87, "binding_energy_shift_eV": -1.03, "initial_state_part_eV": -2.78, "screening_part_eV": 1.75, "counted_from": "the valence band's top", "reference_counted_from": "the Fermi level"}, "structure": {"cell": {"a": 3.279, "c": 32.833}, "sites": [["Zn", "4e", 0, 0, 0.1713], ["Zn", "4f", "1/3", "2/3", 0.0928], ["In", "2a", 0, 0, 0], ["Ga", "2c", "1/3", "2/3", 0.25], ["O", "2b", 0, 0, 0.25], ["O", "4e", 0, 0, 0.1114], ["O", "4f", "1/3", "2/3", 0.0331], ["O", "4f", "1/3", "2/3", 0.19]], "relaxed_in": "r²SCAN", "starting_structure": "a calculated one from the Materials Project"}, "ground_state": {"method": "r²SCAN", "program": "our DFT code", "energy_above_hull_meV_per_atom": 13, "magnetic_order": "none"}, "run_times": {"this_property": ["Our DFT code, r²SCAN DFPT permittivity and Born charges with their ground state (26 atoms, 81 k-points, further k-points of its own for the field's response): 1.8 min on 16 vCPUs (AMD EPYC).", "pydefect, image-charge correction: 2 s on 4 vCPUs (AMD EPYC).", "Its runs, timed or not, include those on its reference."]}}